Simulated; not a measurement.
{"formula": "Cs2Na2CeO4", "space_group": "C2/m", "property": "spin–orbit splittings at the band edges", "method": {"name": "r²SCAN with spin–orbit coupling", "program": "dft", "known_error": "In our tests on 11 semiconductors with no atom heavier than tellurium, r²SCAN's split-off energies were typically 5% under the measured ones (in Carrier and Wei, arXiv:cond-mat/0403409), while its gaps are usually too narrow, and its spin splittings have had only one test against measurement (Sakano et al., arXiv:1205.3005)."}, "notes": ["The bands, and so the gap, were made self-consistent with spin–orbit coupling, with no atom moved.", "The crystal has an inversion, which with time reversal keeps every level twofold, so no band's spins are split.", "Coordinates of k are in the reciprocal axes of the conventional cell.", "The remaining notes are on the crystal's structure and ground state.", "The gap in r²SCAN is typically 20 to 30% too narrow, by our tests."], "values": {"r²SCAN_gap_without_the_coupling_eV": 2.47, "r²SCAN_gap_with_the_coupling_eV": 2.39, "valence_top_at": "zone-boundary point k = (1, 0, 0)", "conduction_bottom_at": "Γ", "valence_spin_splitting_meV": 0, "valence_spin_splitting_coefficient_α_eV_Å": 0, "conduction_spin_splitting_meV": 0, "conduction_spin_splitting_coefficient_α_eV_Å": 0}, "structure": {"cell": {"a": 13.792, "b": 3.756, "c": 6.921, "beta": 109.95}, "sites": [["Cs", "4i", 0.1377, 0, 0.5414], ["Na", "4i", 0.3216, 0, 0.0308], ["Ce", "2a", 0, 0, 0], ["O", "4i", 0.1721, 0, 0.1301], ["O", "4i", 0.4914, 0, 0.2035]], "relaxed_in": "r²SCAN", "starting_structure": "a calculated one from the Alexandria database"}, "ground_state": {"method": "r²SCAN", "program": "dft", "energy_above_hull_meV_per_atom": 44, "magnetic_order": "none"}, "notes_on_the_results": {"notes": ["Without the coupling, the conduction edge at Γ has three levels within 355 meV. With it, the second pair of levels there lies 267 meV higher than the first, and the third 439 meV higher. The closest fit to one threefold level has a split-off energy of 245 meV. That doesn't count as a value, since they may be unrelated f levels of Ce.", "Without the coupling, the valence edge isn't a threefold level that lies clear of the other bands, so it gets no split-off energy."]}, "run_times": {"this_property": ["r²SCAN+SOC single point with band energies (9 atoms, 60 k-points, with a search for the band edges over many further k-points): 17 s on 16 vCPUs (Intel Xeon)."]}}